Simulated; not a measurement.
{"formula": "AgC3O5N5", "space_group": "P2_1/c", "property": "point defect", "of": {"defect": "F on O's site", "site": ["O", "4e", 0.1786, 0.6768, 0.2042]}, "method": {"name": "r²SCAN supercell at one k-point, searched from several starting structures in PBEsol, corrected for its size, and set against HSE06's band edges", "program": "VASP 6.6.1, with our DFT code for the band edges and the permittivity, and pydefect 0.10.1 for the correction"}, "notes": ["Only the nearest neighbours are listed, so longer bonds may be left out.", "The remaining notes are on the crystal's structure and ground state.", "r²SCAN puts Cu's and Ag's filled d levels too high, so such a compound's gap is typically 0.8 to 1.5 eV too narrow, and can close."], "caution": "Some of these results are doubtful; see the notes after them.", "values": {"stable_charges": null, "transition_levels": null, "formation_energy_with_fermi_level_at_valence_band_top_eV": null, "formation_energy_with_fermi_level_in_mid_gap_eV": null}, "structure": {"cell": {"a": 10.09, "b": 5.091, "c": 14.322, "beta": 103.53}, "sites": [["Ag", "4e", 0.1285, 0.1582, 0.1314], ["C", "4e", 0.2149, 0.5266, 0.3564], ["C", "4e", 0.3201, 0.1505, 0.8413], ["C", "4e", 0.4531, 0.2052, 0.9017], ["O", "4e", 0.0546, 0.66, 0.7954], ["O", "4e", 0.0969, 0.6635, 0.4681], ["O", "4e", 0.1786, 0.6768, 0.2042], ["O", "4e", 0.2292, 0.1791, 0.9966], ["O", "4e", 0.4241, 0.0526, 0.2781], ["N", "4e", 0.1456, 0.6885, 0.2831], ["N", "4e", 0.1771, -0.008, 0.9428], ["N", "4e", 0.3056, 0.1994, 0.2656], ["N", "4e", 0.4714, 0.5977, 0.5139], ["N", "4e", 0.4882, 0.6112, 0.1387]], "relaxed_in": "r²SCAN", "starting_structure": "a measured one from the Crystallography Open Database"}, "ground_state": {"method": "r²SCAN", "program": "our DFT code", "energy_above_hull_meV_per_atom": 906, "magnetic_order": "none"}, "notes_on_the_results": {"notes": ["Charges from +1 to −1 were calculated, in a supercell of 112 atoms whose images lie 10.2 Å apart. There, at one mean-value k-point, away from Γ, VASP relaxed 13 defect structures with PBEsol, and then, with r²SCAN, the best at each charge that the defect held. A relaxation stops, often at its first step in the second functional, once it is predicted to gain under 4 meV more in the first or 8 meV in the second, and that gain is counted. One that runs out of steps may have up to 50 meV left. The size correction (after Kumagai and Oba) uses a static permittivity of 4.0 to 5.4 by axis. Of three sites it is on the one that is lowest at a charge of +1, by 0.30 and 1.78 eV in PBEsol. Its other charges were started only there, and on another site its levels may differ. Of the five sites that O has, only three were calculated.", "The band edges are HSE06's, by our DFT code, 2.7 eV apart. Aligned by the mean electrostatic potential, HSE06's valence-band top lies 0.76 eV below r²SCAN's, and its conduction-band bottom 0.48 eV above r²SCAN's, whose gap is 1.46 eV with the supercell's settings. Unless it is said below, a deep level stays put while those edges move, so its depth changes by that edge's shift.", "The defect's levels aren't settled, since at a charge of −1 a run didn't finish or didn't settle.", "The study goes on without counting those runs of the defect, so none of the numbers below is settled. As the Fermi level rises through the gap, the defect's charge goes from +1 to 0, then −1. (+1/0) lies 1.08 eV above the valence-band top and 1.62 eV below the conduction-band bottom. (0/−1) lies 1.85 eV above the valence-band top and 0.84 eV below the conduction-band bottom. A missing state could only deepen the donor level.", "At a charge of +1, it has 1 N at 1.46 Å, where O had 1 N at 1.25 Å. At a charge of 0, with one unpaired electron and 78% of the atoms' spin on one Ag, one O, one F and one N, it has 2 Ag at 2.06 to 2.27 Å, where O had 1 N at 1.25 Å (of which 1 N is now 2.68 Å away), and lies 1.6 Å off the site, and one Ag atom has moved 1.1 Å towards the defect's site. At a charge of −1, it has 2 Ag at 2.19 Å, 1 N at 2.59 Å and 1 O at 2.62 Å, where O had 1 N at 1.25 Å (of which 1 N is now 2.81 Å away), and lies 1.8 Å off the site, and one Ag atom has moved 0.9 Å towards the defect's site.", "Formation energy, not settled: 0.39 eV with the Fermi level in mid-gap (−0.68 eV at the valence-band top and −0.45 eV at the conduction-band bottom), with chemical potentials, counted from the elements at 0 K, of −2.54 eV for F and −2.05 eV for O, in equilibrium with elemental Ag, elemental C, solid CO₂ from the Materials Project and solid Ag₂F from the Materials Project. By these energies the crystal can't form from N₂ and O₂ at 1000 K and 1 bar (−1.03 eV for N and −1.10 eV for O), so, of the growths that its competing phases allow, the one that needs the least of those gases is taken, whether or not it is the best. Where the energy is below zero, the defect would form until it had moved the Fermi level. These energies put the crystal 900 meV per atom above its competing phases of other formulas, so it is taken as level with them, which narrows the chemical potentials' range or fixes them.", "At a charge of +1 the defect can capture an electron from the conduction-band bottom, which frees 1.62 eV. Its luminescence isn't settled, since its levels aren't, so these numbers are only for information. The atoms then rearrange, by 19.8 amu^½ Å in mass-weighted distance, and give 0.82 eV to phonons, so the emission peaks at 0.79 eV. Of that relaxation, 0.11 eV is the correction for the cell's size, mostly for the ions' polarisation beyond it. The motion and its forces are only those within the cell. An atom moves by 1.5 Å or more, so that distance is too long if a like site lies nearer. By the forces that set off that motion, the phonons' mean energy is 49 meV, and so the Huang–Rhys factor is 17. That makes the band 0.47 eV wide at half its height in the cold, and 0.55 eV at 300 K. The two states' parabolas cross 0.19 eV up, which is the classical barrier to capture without light. Any error in HSE06's gap passes into these energies.", "At a charge of +1 and −1 at least one starting structure didn't settle, or rearranged the whole cell, and is left out."], "on_the_method": {"known_error": "Twenty donors' levels were 0.15 eV from measured ones on average, but the seven deeper than 0.1 eV were 0.4 off and the worst 1.4; formation energies were 0.5 eV off for Schottky and Frenkel pairs, nearly all in halides, and a like calculation of neutral oxygen vacancies was 0.8 eV off."}}, "run_times": {"this_property": ["Our DFT code, r²SCAN single point (56 atoms, 18 k-points): 10 s on 16 vCPUs (AMD EPYC).", "Our DFT code, HSE06 single point with band energies (56 atoms, 18 k-points, bands at 4 k-points): 7.4 min on 32 vCPUs (AMD EPYC).", "Our DFT code, r²SCAN single point with band energies (56 atoms, 30 k-points, bands at 4 k-points): 18 s on 16 vCPUs (AMD EPYC).", "Our DFT code, r²SCAN DFPT Γ-point phonons, permittivity and Born charges with their ground state (56 atoms, 36 k-points, further k-points of its own for the field's response): 6.7 min on 16 vCPUs (AMD EPYC).", "pydefect, finite-size charge corrections, 12 runs: 2 to 4 s each on 4 vCPUs, summing to 28 s.", "Its runs, timed or not, include those on the perfect crystal, and any on an element, but not those behind its hull of competing phases."]}}